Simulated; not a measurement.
{"series": "On δ-ZnCl₂(100), one Zn atom takes one OH after another", "what_changes": "their number", "about": "These values are gathered from the members' own records, and the series may have further members that aren't given here. A pair of members is compared in the methods that have both. The methods disagree on it if two put it in opposite orders, each by more than any stated margin, and it's otherwise too close to tell if one is within that margin. Signs are counted likewise. A percentage is null where the mean size is within the margin. Agreement between methods doesn't show that they're right.", "quantities": [{"quantity": "the energy to take up the last ligand from its acid, in eV", "methods_and_checks": ["A model of a step in thermal atomic layer etching. Materials and reagents are varied systematically, so this pair needn't be a known or workable etch. Each value is the energy of its equation's right side less the left, so a large positive one is a very unfavourable step. What isn't in square brackets is a gas. Each gas is the one written molecule, though some would condense or form dimers, as those of Al and Ga do strongly. Plane-wave PAW DFT, with no zero-point terms. Learned potentials proposed the structures, r²SCAN+rVV10 converged them, and any other method is a single point on those. RPBE has no dispersion term, so can put a state that dispersion binds, as it does a large adsorbed molecule, far too high. This sort missed our check against the temperatures at which chlorosilanes and TiCl₄ begin to etch fluoride powders, which tests only an order. Over 17 cases, the energy of an atom's whole removal from one flat face in r²SCAN+rVV10 put 28 of 38 like pairs (74%) in the measured order, where the mark was 75% and chance gives 50%. Those cases rest on seven slabs, and no other ligand or sort of surface was tested. With two or more ligands on the atom, one search alone can miss a far lower form. "], "members": [{"member": "1", "note": "[surface] + H₂O → [Zn with 1 OH] + HCl. With 1 OH, 1 OH lies under the surface, and no way there was calculated. So that state's energy isn't that of binding on top.", "r²SCAN+rVV10": 0.38, "HSE06-D3(BJ)": 0.5, "rev-vdW-DF2": 0.4, "RPBE": 0.35, "ωB97M-V": 0.41}, {"member": "2", "note": "[Zn with 1 OH] + H₂O → [Zn with 2 OH] + HCl. With 1 OH, 1 OH lies under the surface, and no way there was calculated. So that state's energy isn't that of binding on top. With 2 OH, 1 OH lies under the surface, and no way there was calculated. So that state's energy isn't that of binding on top.", "r²SCAN+rVV10": 0.46, "HSE06-D3(BJ)": 0.55, "rev-vdW-DF2": 0.45, "RPBE": 0.38, "ωB97M-V": 0.48}], "agreement": {"margin": 0.03, "all methods but RPBE": {"on_each_member's_sign": {"agree": 2, "disagree": 0}, "on_each_pair's_order": {"agree": 1, "disagree": 0}}, "all methods": {"on_each_member's_sign": {"agree": 2, "disagree": 0}, "on_each_pair's_order": {"agree": 0, "disagree": 0, "too_close_to_tell": 1}}, "HSE06-D3(BJ) against r²SCAN+rVV10": {"on_each_member's_sign": {"agree": 2, "disagree": 0}, "on_each_pair's_order": {"agree": 1, "disagree": 0}, "mean_difference": 0.105, "mean_absolute_difference_as_percent_of_the_mean_size": 25.0, "mean_absolute_difference_in_changes_between_members_as_percent_of_their_mean_size": 37.5}, "rev-vdW-DF2 against r²SCAN+rVV10": {"on_each_member's_sign": {"agree": 2, "disagree": 0}, "on_each_pair's_order": {"agree": 1, "disagree": 0}, "mean_difference": 0.005, "mean_absolute_difference_as_percent_of_the_mean_size": 3.6, "mean_absolute_difference_in_changes_between_members_as_percent_of_their_mean_size": 37.5}, "ωB97M-V against r²SCAN+rVV10": {"on_each_member's_sign": {"agree": 2, "disagree": 0}, "on_each_pair's_order": {"agree": 1, "disagree": 0}, "mean_difference": 0.025, "mean_absolute_difference_as_percent_of_the_mean_size": 6.0, "mean_absolute_difference_in_changes_between_members_as_percent_of_their_mean_size": 12.5}, "RPBE against r²SCAN+rVV10": {"on_each_member's_sign": {"agree": 2, "disagree": 0}, "on_each_pair's_order": {"agree": 0, "disagree": 0, "too_close_to_tell": 1}, "mean_difference": -0.055, "mean_absolute_difference_as_percent_of_the_mean_size": 13.1, "mean_absolute_difference_in_changes_between_members_as_percent_of_their_mean_size": 62.5}}}, {"quantity": "the energy for the atom to leave with its ligands, in eV", "methods_and_checks": ["A model of a step in thermal atomic layer etching. Materials and reagents are varied systematically, so this pair needn't be a known or workable etch. Each value is the energy of its equation's right side less the left, so a large positive one is a very unfavourable step. What isn't in square brackets is a gas. Each gas is the one written molecule, though some would condense or form dimers, as those of Al and Ga do strongly. Plane-wave PAW DFT, with no zero-point terms. Learned potentials proposed the structures, r²SCAN+rVV10 converged them, and any other method is a single point on those. RPBE has no dispersion term, so can put a state that dispersion binds, as it does a large adsorbed molecule, far too high. This sort missed our check against the temperatures at which chlorosilanes and TiCl₄ begin to etch fluoride powders, which tests only an order. Over 17 cases, the energy of an atom's whole removal from one flat face in r²SCAN+rVV10 put 28 of 38 like pairs (74%) in the measured order, where the mark was 75% and chance gives 50%. Those cases rest on seven slabs, and no other ligand or sort of surface was tested. With two or more ligands on the atom, one search alone can miss a far lower form. "], "members": [{"member": "1", "note": "[Zn with 1 OH] → [vacancy] + ZnCl(OH). With 1 OH, 1 OH lies under the surface, and no way there was calculated. So that state's energy isn't that of binding on top. In r²SCAN+rVV10 the vacancy can heal by 0.8 eV.", "r²SCAN+rVV10": 3.16, "HSE06-D3(BJ)": 3.15, "rev-vdW-DF2": 2.71, "RPBE": 1.74, "ωB97M-V": 3.1}, {"member": "2", "note": "[Zn with 2 OH] → [vacancy] + Zn(OH)₂. With 2 OH, 1 OH lies under the surface, and no way there was calculated. So that state's energy isn't that of binding on top. In r²SCAN+rVV10 the vacancy can heal by 0.8 eV.", "r²SCAN+rVV10": 3.67, "HSE06-D3(BJ)": 3.63, "rev-vdW-DF2": 3.15, "RPBE": 2.29, "ωB97M-V": 3.62}], "agreement": {"margin": 0.03, "all methods but RPBE": {"on_each_member's_sign": {"agree": 2, "disagree": 0}, "on_each_pair's_order": {"agree": 1, "disagree": 0}}, "all methods": {"on_each_member's_sign": {"agree": 2, "disagree": 0}, "on_each_pair's_order": {"agree": 1, "disagree": 0}}, "HSE06-D3(BJ) against r²SCAN+rVV10": {"on_each_member's_sign": {"agree": 2, "disagree": 0}, "on_each_pair's_order": {"agree": 1, "disagree": 0}, "mean_difference": -0.025, "mean_absolute_difference_as_percent_of_the_mean_size": 0.7, "mean_absolute_difference_in_changes_between_members_as_percent_of_their_mean_size": 5.9}, "rev-vdW-DF2 against r²SCAN+rVV10": {"on_each_member's_sign": {"agree": 2, "disagree": 0}, "on_each_pair's_order": {"agree": 1, "disagree": 0}, "mean_difference": -0.485, "mean_absolute_difference_as_percent_of_the_mean_size": 14.2, "mean_absolute_difference_in_changes_between_members_as_percent_of_their_mean_size": 13.7}, "ωB97M-V against r²SCAN+rVV10": {"on_each_member's_sign": {"agree": 2, "disagree": 0}, "on_each_pair's_order": {"agree": 1, "disagree": 0}, "mean_difference": -0.055, "mean_absolute_difference_as_percent_of_the_mean_size": 1.6, "mean_absolute_difference_in_changes_between_members_as_percent_of_their_mean_size": 2.0}, "RPBE against r²SCAN+rVV10": {"on_each_member's_sign": {"agree": 2, "disagree": 0}, "on_each_pair's_order": {"agree": 1, "disagree": 0}, "mean_difference": -1.4, "mean_absolute_difference_as_percent_of_the_mean_size": 41.0, "mean_absolute_difference_in_changes_between_members_as_percent_of_their_mean_size": 7.8}}}, {"quantity": "the energy of the whole removal from this site, in eV", "methods_and_checks": ["A model of a step in thermal atomic layer etching. Materials and reagents are varied systematically, so this pair needn't be a known or workable etch. Each value is the energy of its equation's right side less the left, so a large positive one is a very unfavourable step. What isn't in square brackets is a gas. Each gas is the one written molecule, though some would condense or form dimers, as those of Al and Ga do strongly. Plane-wave PAW DFT, with no zero-point terms. Learned potentials proposed the structures, r²SCAN+rVV10 converged them, and any other method is a single point on those. RPBE has no dispersion term, so can put a state that dispersion binds, as it does a large adsorbed molecule, far too high. This sort missed our check against the temperatures at which chlorosilanes and TiCl₄ begin to etch fluoride powders, which tests only an order. Over 17 cases, the energy of an atom's whole removal from one flat face in r²SCAN+rVV10 put 28 of 38 like pairs (74%) in the measured order, where the mark was 75% and chance gives 50%. Those cases rest on seven slabs, and no other ligand or sort of surface was tested. With two or more ligands on the atom, one search alone can miss a far lower form. "], "members": [{"member": "1", "note": "[surface] + H₂O → [vacancy] + ZnCl(OH) + HCl. In r²SCAN+rVV10 the vacancy can heal by 0.8 eV.", "r²SCAN+rVV10": 3.55, "HSE06-D3(BJ)": 3.65, "rev-vdW-DF2": 3.11, "RPBE": 2.09, "ωB97M-V": 3.51}, {"member": "2", "note": "[surface] + 2 H₂O → [vacancy] + Zn(OH)₂ + 2 HCl. In r²SCAN+rVV10 the vacancy can heal by 0.8 eV.", "r²SCAN+rVV10": 4.52, "HSE06-D3(BJ)": 4.68, "rev-vdW-DF2": 4.0, "RPBE": 3.02, "ωB97M-V": 4.51}], "agreement": {"margin": 0.03, "all methods but RPBE": {"on_each_member's_sign": {"agree": 2, "disagree": 0}, "on_each_pair's_order": {"agree": 1, "disagree": 0}}, "all methods": {"on_each_member's_sign": {"agree": 2, "disagree": 0}, "on_each_pair's_order": {"agree": 1, "disagree": 0}}, "HSE06-D3(BJ) against r²SCAN+rVV10": {"on_each_member's_sign": {"agree": 2, "disagree": 0}, "on_each_pair's_order": {"agree": 1, "disagree": 0}, "mean_difference": 0.13, "mean_absolute_difference_as_percent_of_the_mean_size": 3.2, "mean_absolute_difference_in_changes_between_members_as_percent_of_their_mean_size": 6.2}, "rev-vdW-DF2 against r²SCAN+rVV10": {"on_each_member's_sign": {"agree": 2, "disagree": 0}, "on_each_pair's_order": {"agree": 1, "disagree": 0}, "mean_difference": -0.48, "mean_absolute_difference_as_percent_of_the_mean_size": 11.9, "mean_absolute_difference_in_changes_between_members_as_percent_of_their_mean_size": 8.2}, "ωB97M-V against r²SCAN+rVV10": {"on_each_member's_sign": {"agree": 2, "disagree": 0}, "on_each_pair's_order": {"agree": 1, "disagree": 0}, "mean_difference": -0.025, "mean_absolute_difference_as_percent_of_the_mean_size": 0.6, "mean_absolute_difference_in_changes_between_members_as_percent_of_their_mean_size": 3.1}, "RPBE against r²SCAN+rVV10": {"on_each_member's_sign": {"agree": 2, "disagree": 0}, "on_each_pair's_order": {"agree": 1, "disagree": 0}, "mean_difference": -1.48, "mean_absolute_difference_as_percent_of_the_mean_size": 36.7, "mean_absolute_difference_in_changes_between_members_as_percent_of_their_mean_size": 4.1}}}, {"quantity": "the energy of the whole removal from the bulk crystal, in eV", "methods_and_checks": ["A model of a step in thermal atomic layer etching. Materials and reagents are varied systematically, so this pair needn't be a known or workable etch. Each value is the energy of its equation's right side less the left, so a large positive one is a very unfavourable step. What isn't in square brackets is a gas. Each gas is the one written molecule, though some would condense or form dimers, as those of Al and Ga do strongly. Plane-wave PAW DFT, with no zero-point terms. Learned potentials proposed the structures, r²SCAN+rVV10 converged them, and any other method is a single point on those. RPBE has no dispersion term, so can put a state that dispersion binds, as it does a large adsorbed molecule, far too high. This sort missed our check against the temperatures at which chlorosilanes and TiCl₄ begin to etch fluoride powders, which tests only an order. Over 17 cases, the energy of an atom's whole removal from one flat face in r²SCAN+rVV10 put 28 of 38 like pairs (74%) in the measured order, where the mark was 75% and chance gives 50%. Those cases rest on seven slabs, and no other ligand or sort of surface was tested. With two or more ligands on the atom, one search alone can miss a far lower form. "], "members": [{"member": "1", "note": "[Zn's share of the crystal] + H₂O → ZnCl(OH) + HCl.", "r²SCAN+rVV10": 2.58, "HSE06-D3(BJ)": 2.64, "rev-vdW-DF2": 2.19, "RPBE": 1.36, "ωB97M-V": 2.56}, {"member": "2", "note": "[Zn's share of the crystal] + 2 H₂O → Zn(OH)₂ + 2 HCl.", "r²SCAN+rVV10": 3.55, "HSE06-D3(BJ)": 3.67, "rev-vdW-DF2": 3.08, "RPBE": 2.29, "ωB97M-V": 3.55}], "agreement": {"margin": 0.03, "all methods but RPBE": {"on_each_member's_sign": {"agree": 2, "disagree": 0}, "on_each_pair's_order": {"agree": 1, "disagree": 0}}, "all methods": {"on_each_member's_sign": {"agree": 2, "disagree": 0}, "on_each_pair's_order": {"agree": 1, "disagree": 0}}, "HSE06-D3(BJ) against r²SCAN+rVV10": {"on_each_member's_sign": {"agree": 2, "disagree": 0}, "on_each_pair's_order": {"agree": 1, "disagree": 0}, "mean_difference": 0.09, "mean_absolute_difference_as_percent_of_the_mean_size": 2.9, "mean_absolute_difference_in_changes_between_members_as_percent_of_their_mean_size": 6.2}, "rev-vdW-DF2 against r²SCAN+rVV10": {"on_each_member's_sign": {"agree": 2, "disagree": 0}, "on_each_pair's_order": {"agree": 1, "disagree": 0}, "mean_difference": -0.43, "mean_absolute_difference_as_percent_of_the_mean_size": 14.0, "mean_absolute_difference_in_changes_between_members_as_percent_of_their_mean_size": 8.2}, "ωB97M-V against r²SCAN+rVV10": {"on_each_member's_sign": {"agree": 2, "disagree": 0}, "on_each_pair's_order": {"agree": 1, "disagree": 0}, "mean_difference": -0.01, "mean_absolute_difference_as_percent_of_the_mean_size": 0.3, "mean_absolute_difference_in_changes_between_members_as_percent_of_their_mean_size": 2.1}, "RPBE against r²SCAN+rVV10": {"on_each_member's_sign": {"agree": 2, "disagree": 0}, "on_each_pair's_order": {"agree": 1, "disagree": 0}, "mean_difference": -1.24, "mean_absolute_difference_as_percent_of_the_mean_size": 40.5, "mean_absolute_difference_in_changes_between_members_as_percent_of_their_mean_size": 4.1}}}]}